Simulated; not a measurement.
{"property": "migration barrier, by several methods", "host": "AlN", "host_structure": "wurtzite", "defect": "interstitial H", "charge": 1, "unpaired_electrons": 0, "definition": "The highest point of the lowest path that was found on which the guest can travel without end in at least one direction, counted from the defect's lowest form (a form is a relaxed local minimum), at a fixed charge and spin. As for diffusion in equilibrium, the path needn't pass through that form, though a guest that starts there has to get out of it first. The guest may take a host atom's site while that atom stays beside it (within 3.3 Å for the lowest form, unless the path has a lower one, and about 4.7 Å on the way, or 0.3 Å more in the larger cell). It leaves out the energy to form the defect, and any trapping at others. That path is r²SCAN's, for travel within the (0 0 1) plane. A rough first look in r²SCAN tried the charges +1 and −1. This one was taken as the lowest of those over part of the gap. It needn't be the stable one at a given Fermi level.", "in_every_method": "The structures are r²SCAN's, in fixed supercells on the host's r²SCAN lattice, and the other methods' values are at those. A method shares the doubts of those that it builds on. There is no zero-point, thermal or spin–orbit term, and the two functionals have no added dispersion term. The values are for supercells with no spin polarisation, and a state with opposite moments on two parts of the defect can be lower. A charged cell has a uniform background, and no correction, which would nearly cancel in a barrier.", "check_against_measurements": "Only the two functionals were set against measurements of anything like this defect. The search can miss a lower form or path, which no later method would mend, and a measured barrier can include trapping or be along a harder direction.", "methods": [{"method": "r²SCAN", "program": "dft", "how": "Plane-wave PAW DFT, on the host's r²SCAN lattice, with the supercell fixed and all atoms free. Forms were relaxed from many starts and joined by climbing-image elastic bands, in r²SCAN at 420 eV, in 96 sites with one mean-value k-point. The search then went on from its low forms and hops in 300 sites with the Γ point. In all it took 81 relaxations and 49 bands in r²SCAN. r²SCAN's barrier is from single points on the deciding structures, at 520 eV with one mean-value k-point. Those runs were made earlier, and aren't among the times below.", "known_error": "It missed 10 loosely measured barriers of interstitials, most in nitrides, by 0.43 eV on average (at worst 1.15 too low).", "barrier_eV": 0.89}, {"method": "HSE06", "program": "dft", "how": "r²SCAN's value, plus the change from r²SCAN to HSE06 in self-consistent single points, in 96 sites at 520 eV with one mean-value k-point.", "known_error": "With its own structures it did about as well as r²SCAN on those.", "barrier_eV": 0.94}, {"method": "RPA+ on r²SCAN's orbitals", "program": "dft", "how": "r²SCAN's value, plus the change from r²SCAN to exact exchange with random-phase correlation and a local short-range correction, evaluated once on r²SCAN's orbitals. That is for the whole cell of 96 sites at 500 eV, without the cores' correlation, at the one k-point (½, ½, 0).", "known_error": "It wasn't checked on this sort of defect, and was no nearer than r²SCAN to other guests' measured barriers. Another k-point moved its change by up to 0.24 eV in a test with a small gap, and by 0.03 or less in four others.", "barrier_eV": 0.89, "each_run_with_its_scf": ["7.7 minutes on 32 vCPUs, with 16 GiB", "7.1 minutes on 32 vCPUs, with 16 GiB"]}, {"method": "RPA+ on HSE06's orbitals", "program": "dft", "how": "HSE06's value, plus the change from HSE06 to exact exchange with random-phase correlation and a local short-range correction, evaluated once on HSE06's orbitals. That is for the whole cell of 96 sites at 500 eV, without the cores' correlation, at the one k-point (½, ½, 0).", "known_error": "It wasn't checked on this sort of defect, and was no nearer than r²SCAN to other guests' measured barriers. Other k-points moved its change by up to 0.05 eV in five hops in Si and Ge.", "barrier_eV": 0.9, "each_run_with_its_scf": ["10.9 minutes on 32 vCPUs, with 21 GiB", "9.2 minutes on 32 vCPUs, with 21 GiB"]}, {"method": "CCSD(T) embedded in RPA+", "program": "dft", "how": "The value in RPA+ on HSE06's orbitals, plus the change when coupled cluster with singles, doubles and perturbative triples replaces it for 56 electrons on and around 1 H, 10 Al and 7 N, in the same cell and at the same k-point. It keeps about 8 to 11 virtual natural orbitals for each occupied one, with an MP2 correction for more. The rest of the crystal stays in RPA+.", "known_error": "It wasn't checked on this sort of defect, and was no nearer than r²SCAN to other guests' measured barriers. A larger region or more virtual orbitals moved it by up to 0.03 eV in five simple closed-shell hops.", "barrier_eV": 0.9, "each_run_with_its_scf_and_rpa": ["28.4 minutes on 32 vCPUs, with 40 GiB", "35.0 minutes on 32 vCPUs, with 40 GiB"]}], "warnings_in_those_runs": {"correlation_precision": "With these settings, the correlated method runs partly below double precision."}, "structures": {"about": "r²SCAN's places in the smaller cell, in Å, of the atoms near the change, at the minimum and then at the saddle, where like atoms are paired by nearness. The saddle needn't lie beside the minimum, so the arrows needn't show a single hop, and an atom's periodic image may be nearer to the guest than the place that is shown. A star marks CCSD(T)'s region.", "unit_cell_ang": [[3.107, 0.0, 0.0], [-1.553, 2.69, 0.0], [0.0, 0.0, 4.978]], "supercell_ang": [[0.0, 0.0, 9.957], [0.0, 10.762, 0.0], [-9.32, 5.381, 0.0]], "atoms": ["H* 0.00 0.00 0.00 → 0.49 1.51 0.54", "Al* 0.00 0.00 -1.97 → 0.01 0.01 -1.22", "N* 0.00 0.00 1.01 → 0.06 0.18 0.72", "N* 1.55 2.68 0.76 → 1.43 2.55 0.72", "Al* 1.60 0.92 1.42 → 1.72 0.80 1.48", "N* 0.00 -1.83 -1.80 → 0.00 -1.79 -1.73", "N* 1.58 0.91 -1.80 → 1.57 0.89 -1.76", "N* -1.58 0.91 -1.80 → -1.56 0.90 -1.74", "N* 0.00 0.00 -4.07 → 0.00 0.00 -4.21", "Al* 0.00 3.58 1.34 → -0.05 3.61 1.36", "Al* -1.60 0.92 1.42 → -1.60 0.93 1.36", "Al* 0.00 -1.85 1.42 → 0.01 -1.77 1.33", "Al* 1.55 2.69 -1.15 → 1.55 2.68 -1.22", "N* -1.56 2.68 0.76 → -1.57 2.70 0.75", "Al* 0.00 -1.92 -3.71 → 0.00 -1.80 -3.64", "Al* 1.66 0.96 -3.71 → 1.56 0.89 -3.65", "Al* -1.66 0.96 -3.71 → -1.56 0.90 -3.64", "Al* -1.55 2.69 -1.15 → -1.57 2.70 -1.16", "N 1.55 0.90 3.32 → 1.58 0.88 3.31", "N 3.09 0.01 0.76 → 3.17 -0.04 0.75", "Al 3.10 0.00 -1.15 → 3.12 -0.01 -1.16", "Al 1.55 -2.69 -1.15 → 1.56 -2.69 -1.15", "Al -1.55 -2.69 -1.15 → -1.56 -2.69 -1.16", "Al -3.11 0.00 -1.15 → -3.11 0.00 -1.16", "N 0.00 3.58 -1.74 → -0.01 3.59 -1.74", "N 1.54 -2.69 0.76 → 1.55 -2.67 0.75", "N -3.10 0.01 0.76 → -3.11 -0.01 0.75", "N -1.54 -2.69 0.76 → -1.54 -2.66 0.75"]}, "run_times": ["r²SCAN single point, in the DFT code, 2 runs (97 atoms): 7 to 8 s each on 16 vCPUs (AMD EPYC, Intel Xeon).", "HSE06 single point, in the DFT code, 2 runs (97 atoms): 29 to 37 s each on 16 vCPUs (AMD EPYC).", "RPA+ single point on r²SCAN's orbitals, in the DFT code, 2 runs (97 atoms): 429 to 462 s each on 32 vCPUs (AMD EPYC).", "RPA+ single point on HSE06's orbitals, in the DFT code, 2 runs (97 atoms): 550 to 659 s each on 32 vCPUs (AMD EPYC).", "CCSD(T) within RPA+ single point on HSE06's orbitals, in the DFT code, 2 runs (97 atoms): 1,709 to 2,103 s each on 32 vCPUs (AMD EPYC)."]}